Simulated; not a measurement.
{"fragment": "Ru(C2H4)F4", "formula": "RuC2H4F4", "face": "RuAl(100)", "about": "Part of a network of reactions for the thermal atomic layer deposition of RuAl on itself. The slab was cut from the crystal at rev-vdW-DF2's lattice (a = 2.993 Å), and is 8.8 Å thick, with its lowest 57% of atoms held and Al outermost. In rev-vdW-DF2 it had the lowest surface energy of 8 endings of 5 low-index faces that aren't polar, each in its smallest cell, at chemical potentials midway between those of the film's equilibria with its two neighbouring solids. In rev-vdW-DF2's tests of this slab with Cl, CO and an adatom, a finer k-mesh than the energies' moved an energy of adsorption by up to 0.02 eV (0.9%), a wider cell (where the site was the same) by 0.02 eV (0.9%), and more held layers by 0.02 eV (1.2%), where the percentages are of those energies' mean size.", "method": "Plane-wave PAW DFT. rev-vdW-DF2 made the structures and vibrations, from starts that learned potentials proposed, and r²SCAN+rVV10, optB88-vdW and RPBE are single points on those structures. optB88-vdW is close kin to rev-vdW-DF2, so their agreement shows little, and RPBE has no dispersion, so it binds large fragments too weakly. A star marks what is adsorbed. Each fragment is alone in its cell on a clean face, where a film that grows is crowded and rough. Energies are electronic, with no zero-point energy unless they say so. The slab is Al48Ru36, with its lowest 48 atoms held, in a cell of 1.07 nm² by 27.5 Å, with a dipole correction. Its k-mesh is 2×2 shifted for structures and 3×3 for energies, which are extrapolated from a Gaussian smearing of 0.2 eV. Each energy had a search for lower electronic states. rev-vdW-DF2's also tested for a magnet, and the other methods have spin only where it found one. Free molecules and solids were relaxed in rev-vdW-DF2 too, in cells and meshes of their own, and each method has one cutoff for them and the slab. Atoms count as bonded within 1.22 times the sum of their covalent radii plus 0.1 Å, and hollows of different stacking aren't told apart. Wavenumbers are with the slab held still, so by the reduced mass the stretch of a bond to one of its atoms is too low, by up to about half where that atom is much the lighter.", "search": "The learned potential PET-MAD relaxed 112 starts, which were made by docking it at random sites. It then tried 96 changes to the lowest. Another learned potential relaxed 144 more starts. DFT relaxed 2 of the proposed structures.", "known_errors": ["Against 9 binding energies of H, O and small molecules on Ru, Rh and Ir, derived from measurements, the mean absolute error was 0.33 eV (29% of the mean size) in rev-vdW-DF2, 0.49 (43%) in r²SCAN+rVV10, 0.33 (29%) in optB88-vdW and 0.29 (25%) in RPBE. In rev-vdW-DF2, all of them were too strong. RPBE's error is mostly that of NH₃ and two alkanes, which it binds too weakly or not at all. In rev-vdW-DF2, 7 differences between them of over 0.2 eV (0.61 on average) were 25% off, and 100% had the right sign. So rev-vdW-DF2 missed our pass mark (0.2 eV and 25%, with differences under 50% off and 85% right in sign). Trends between faces are barely tested. No measured case had a halogen, a precursor or a large ligand, or was on Mo or a compound.", "In all 26 whole reactions that were checked against tabulated enthalpies (of metal halides, carbonyls and RuO₄), all four methods put the way from the gaseous precursor to the film too far uphill, by a mean 1.6 to 1.9 eV a molecule (47% to 57% of the mean size). Their spread doesn't show this error, and how it's shared among the steps is unknown.", "A random 75 early fragments were searched again, about three times as hard and from another seed. In rev-vdW-DF2 that found a state over 0.1 eV lower (3% of a mean formation energy) in 6 of them, by at most 0.8 eV. The larger ones among them had had about 50 to 65 starts on PET-MAD, where later ones have 112."], "first_starts_that_became_something_else_on_PET-MAD": {"Ru(C2H4)F3* + F*": 34, "Ru(C2H4)F2* + 2 F*": 8, "Ru(C2H4)F* + 3 F*": 4, "RuH(CH2CH)F4*": 1}, "formation_energy_eV": {"reaction": "Ru(solid) + 2 CH4(g) + 4 HF(g) → Ru(C2H4)F4* + 4 H2(g)", "rev-vdW-DF2": -3.16, "r²SCAN+rVV10": -3.67, "optB88-vdW": -3.8, "RPBE": -1.84, "range": "1.96 eV, 63% of their mean size (0.64 eV without RPBE)", "signs": "agree"}, "in_rev-vdW-DF2": {"bonded": "Ru to 4 Al; F to 1 Al (×4)", "bonds_to_the_slab_Å": {"Ru1–Al(s)": [2.83, 2.83, 2.9, 2.9], "F8–Al(s)": [1.77], "F9–Al(s)": [1.8], "F10–Al(s)": [1.77], "F11–Al(s)": [1.8]}, "own_bonds_Å": {"Ru1–C2": 2.19, "Ru1–C5": 2.19, "C2–C5": 1.39, "Ru1–F8": 2.13, "Ru1–F9": 2.12, "Ru1–F10": 2.13, "Ru1–F11": 2.12}, "bader_charge_e": -2.52, "bader_charges_e": {"Ru1": 0.82, "C2": -0.08, "C5": -0.08, "F8": -0.83, "F9": -0.83, "F10": -0.83, "F11": -0.83}, "work_function_eV": {"clean": 3.36, "with_it": 4.04}, "largest_move_of_a_slab_atom_Å": 0.19, "structure_Å": "Ru1 0.00 0.00 2.03; C2 -0.07 0.69 4.11; H3 -1.05 1.15 4.25; H4 0.79 1.35 4.25; C5 0.07 -0.69 4.11; H6 1.05 -1.15 4.25; H7 -0.79 -1.35 4.25; F8 -0.42 2.08 1.88; F9 -2.08 -0.41 1.99; F10 0.42 -2.08 1.88; F11 2.08 0.41 1.99; Al(s) 0.43 -2.12 0.11; Al(s) -0.43 2.12 0.11; Al(s) 2.10 0.41 0.19; Al(s) -2.10 -0.41 0.19"}, "run_times": ["a search for a fragment's poses with the learned potential PET-MAD (95 atoms): 849 s on 16 vCPUs (Intel Xeon).", "relaxations with a learned potential, and not DFT (95 atoms): 17 s on one shared H100.", "rev-vdW-DF2 relaxation of a slab, 3 runs (84 to 95 atoms): 28 to 443 s each on 16 vCPUs (AMD EPYC).", "rev-vdW-DF2 single point on a slab, with a search for lower electronic states, 3 runs (84 to 95 atoms): 16 to 444 s each on 16 vCPUs (AMD EPYC, Intel Xeon).", "r²SCAN+rVV10 single point on a slab, with a search for lower electronic states, 2 runs (84 to 95 atoms): 105 to 128 s each on 16 vCPUs (AMD EPYC).", "optB88-vdW single point on a slab, with a search for lower electronic states, 2 runs (84 to 95 atoms): 30 to 91 s each on 16 vCPUs (AMD EPYC, Intel Xeon).", "RPBE single point on a slab, with a search for lower electronic states, 2 runs (84 to 95 atoms): 25 to 48 s each on 16 vCPUs (AMD EPYC).", "rev-vdW-DF2 force constants of an adsorbate by finite differences in the DFT code, 2 runs (95 atoms): 768 to 1,283 s each on 16 vCPUs (Intel Xeon)."]}